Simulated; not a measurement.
{"property": "adsorption energy", "adsorbate": "NH3", "adsorbate_name": "ammonia", "adsorbate_formula": "H3N", "surface": "bare Ir(111)", "series": ["Adsorption of the hydrides of C, N, O and F on bare Ir(111), changing the element", "Adsorption of the hydrides of group 15 on bare Ir(111), changing the element", "Adsorption of ammonia and the methylamines on bare Ir(111), changing the number of methyl groups", "Adsorption of ammonia and the primary amines, RNH2, on bare Ir(111), changing the group R", "Adsorption of NHx on bare Ir(111), changing the number of H", "Adsorption of NH3 on the close-packed faces of bare metals, changing the metal"], "definition": "The energy of the slab with one adsorbate, less those of the relaxed clean slab and the free adsorbate, so that a negative one means binding. It has no zero-point, thermal or spin–orbit term.", "method": "Plane-wave PAW DFT, with a dipole correction and Gaussian smearing of 0.2 eV, extrapolated to none. r²SCAN+rVV10 relaxed the slabs at a cutoff of 570 eV with a shifted 2×2 mesh, and their energies are single points with a shifted 3×3 mesh. rev-vdW-DF2, vdW-DF2 and RPBE each relaxed the lowest structure and its references again, with no search of its own (so a looser form may be lower in it) and with the slab scaled to its own lattice, at 510 eV (570 for vdW-DF2). The free adsorbate is in a box, at Γ with 0.01 eV of smearing. The DFT code's cutoffs are the middle of a smooth edge, and its single points have its search for lower electronic states. The slab's runs have no spin.", "slab": "The slab was cut from the bulk crystal, with 4 atomic layers. The lowest 2 are held at the bulk's places. Its cell has 64 Ir, and one adsorbate on one side, which is 0.98 per nm².", "search": "The learned potential PET-MAD with D3 and another learned potential proposed poses from 208 starts and 48 further moves. DFT took a few steps in 5 trials, and went on to relax 3. The search was for the whole molecule, and didn't look for its reactions, whose products may lie much lower. Starts were put in contact, so a barrier may lie between the gas and a structure here.", "known_errors": "Against 16 measured energies of NH₃ and small organic molecules on Cu, Ag, Au and Pt, r²SCAN+rVV10 failed our check. It missed them by 0.22 eV on average (31% of their mean), always binding too strongly, and changes between like cases by 0.22 eV (42%). The other methods' errors in the energies were 11% in rev-vdW-DF2, 34% in vdW-DF2 and 55% in RPBE (4 cases). Against the RPA on its own structures, on Cu, Ru, Mo and TiN, r²SCAN+rVV10 bound molecules more strongly by 0.42 eV on average (44%, in 38 cases), and atoms and radicals by 0.45 eV (12%, in 17). rev-vdW-DF2 did so by 21% and 13%. In 70 random cases, two searches that were at least as thorough as this one differed by over 0.05 eV in five (by up to 1.2 eV, or about 50%), and in a sixth only one of them found a minimum with the molecule whole. So a lower structure is missed in a few per cent or more. In 25 cases, 1.3 to 2 times the area moved the energy by 0.02 eV on average (1%), and 0.19 at most. On ten metallic faces two more held layers moved CO's and O's energies by 0.06 eV on average (2%), and by 0.13 at most. ", "adsorption_energy_eV": {"r²SCAN+rVV10": -1.41, "rev-vdW-DF2": -1.26}, "log10_of_the_desorption_rate_per_s": {"about": "Only an estimate, which takes the binding energy for the barrier. Its prefactor of 1e15 per second is assumed, and could be off by two or three powers of ten. Each 0.1 eV of error in the energy is about another, and r²SCAN+rVV10 mostly binds too strongly, so the true rate is probably higher, and may lie outside the range. A reaction may come first.", "150 °C": {"r²SCAN+rVV10": -2, "range_over_the_functionals": [-2, 6]}, "300 °C": {"r²SCAN+rVV10": 3, "range_over_the_functionals": [3, 9]}}, "in_r²SCAN+rVV10": {"geometry": {"about": "A bond here is a distance within 0.4 Å of the sum of two covalent radii, or 0.3 Å with H.", "binding": "Its N is bonded to 1 Ir of the surface.", "bonds_to_the_surface": {"adsorbate N (which had bonds to 3 H) to surface Ir": {"ang": [2.14], "bond_index_ICOBI": [0.4]}}, "height_of_its_lowest_N_over_the_outermost_Ir_ang": 2.22, "its_most_changed_bonds_free_and_adsorbed_ang": {"N–H": [[1.013, 1.016], [1.013, 1.016], [1.013, 1.016]]}, "angles_free_and_adsorbed_deg": {"at its bonded N": [[106.4, 106.5, 106.5], [109.2, 109.2, 109.2]]}, "largest_move_in_the_slab_but_for_H_ang": {"Ir": 0.08}, "shortest_distance_to_its_periodic_images_ang": 9.19}, "parts_of_the_energy_eV": {"straining_the_slab": 0.06, "straining_the_adsorbate": 0.01, "joining_the_two_in_those_shapes": -1.48}, "rVV10's_term_within_the_whole_eV": -0.21, "bader_charges_e": {"net_on_the_adsorbate's_atoms": 0.22, "at_its_closest_bonds_before_and_after": {"adsorbate N (which had bonds to 3 H)": [-1.05, -1.04], "surface Ir": [-0.07, 0.13]}}, "dipole_of_the_free_adsorbate_debye": 1.5, "work_function_clean_and_covered_eV": [5.63, 4.59], "d_band_centre_of_the_clean_site_from_the_fermi_level_eV": {"Ir": -2.32}, "vibrations": {"about": "Harmonic and unscaled. The slab is fixed. Modes against the surface are rough, and those under 100 cm⁻¹ aren't listed.", "free_per_cm": [3594, 3594, 3467, 1668, 1667, 1039], "adsorbed_per_cm": [3535, 3534, 3408, 1624, 1623, 1218, 706, 706, 403, 136, 135], "change_of_zero_point_energy_on_adsorption_eV": 0.13}, "structure": {"about": "In Å, from the slab's nearest atom, with z along the outward normal.", "cell_ang": [[10.844, 0.0, 0.0], [-5.422, 9.391, 0.0], [0.0, 0.0, 24.0]], "adsorbate": ["N 0.00 0.00 2.14", "H 0.80 0.52 2.48", "H 0.05 -0.95 2.48", "H -0.86 0.44 2.48"], "nearest_atoms_of_the_slab": ["Ir 0.00 0.00 0.00", "Ir -2.74 0.00 -0.08", "Ir 1.36 2.37 -0.09", "Ir 1.37 -2.37 -0.08", "Ir -1.36 2.37 -0.08", "Ir -1.37 -2.36 -0.09", "Ir 2.73 0.00 -0.08", "Ir -4.07 2.35 -0.08", "Ir 0.00 -4.70 -0.08", "Ir 4.06 2.35 -0.08"]}}, "as_the_other_functionals_relaxed_it": {"rev-vdW-DF2": {"lattice_longer_by_percent": 0.6, "bond_from_its_N_to_Ir_ang": 2.15}, "vdW-DF2": {"lattice_longer_by_percent": 4.0, "bond_from_its_N_to_Ir_ang": 2.24}, "RPBE": {"lattice_longer_by_percent": 1.4, "bond_from_its_N_to_Ir_ang": 2.19}}, "orbital_levels_from_the_vacuum_eV": {"about": "An empty level within 1.2 eV of the vacuum is left out.", "r²SCAN+rVV10": {"free_adsorbate": {"highest_filled": -6.49}}}, "runs_below": "They are those on the slab with its adsorbate, and any that ran out of memory. The references' had like inputs, and are left out with their warnings. The first steps were stopped after six on purpose, which the DFT code can call a failure.", "run_times": ["relaxations with a learned potential, and not DFT (68 atoms): 15 s on one shared H100.", "search for poses with the learned potential PET-MAD-S 1.6.0 and D3 (68 atoms): 736 s on 16 vCPUs (AMD EPYC).", "r²SCAN+rVV10 first steps from several poses in the DFT code, 2 runs (68 atoms): 400 to 612 s each on 8 vCPUs (AMD EPYC, Intel Xeon).", "r²SCAN+rVV10 relaxation, 2 runs (68 atoms): 168 to 275 s each on 8 vCPUs (AMD EPYC).", "r²SCAN+rVV10 forces at displaced structures, for vibrations, in the DFT code (68 atoms): 1,600 s on 8 vCPUs (AMD EPYC).", "r²SCAN+rVV10 single point (68 atoms): 646 s on 8 vCPUs (AMD EPYC).", "rev-vdW-DF2 relaxation (68 atoms): 178 s on 8 vCPUs (AMD EPYC).", "rev-vdW-DF2 single point (68 atoms): 99 s on 8 vCPUs (AMD EPYC).", "vdW-DF2 relaxation (68 atoms): 169 s on 8 vCPUs (AMD EPYC).", "vdW-DF2 single point (68 atoms): 131 s on 8 vCPUs (AMD EPYC).", "RPBE relaxation (68 atoms): 169 s on 8 vCPUs (AMD EPYC).", "RPBE single point (68 atoms): 75 s on 8 vCPUs (AMD EPYC)."]}